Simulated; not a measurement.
{"material": "amorphous La₆₄Hf₃₀Zr₆ oxide", "family": "amorphous high-κ oxides", "design": {"base": "La", "second": "Hf", "second_percent": 30, "third": "Zr", "third_percent": 6, "fourth": null, "fourth_percent": 0, "nitrogen": 0}, "nominal_atomic_percent": {"Hf": 11.19, "La": 23.88, "O": 62.69, "Zr": 2.24}, "method": "The learned potential PET-MAD-S 1.6 cooled 6 melts of about 100 atoms (starting temperature 4200 to 4500 K) at 93 to 99 K/ps, with its pressure corrected to DFT's, to 45% of their starting temperature, and then to 300 K in a few ps. r²SCAN+rVV10 then relaxed each glass's atoms and volume at 0 K. Springs kept the hot anions from pairing. So fast a quench leaves more disorder than a real glass has, and the composition may really crystallise or unmix. VASP then calculated the cells in r²SCAN+rVV10 at one k-point, without spin. A learned potential proposes how the ions follow a strain or a field, and directions in which it slides are pinned. That can leave one cell's modulus a fifth too high. The moduli are Voigt's averages, an upper bound. Neighbours are counted within 1.32 times the cation's usual distance to its three nearest anions, and their means are over the cations. The mean bond length averages each kind of bond's median. The formation energy is from the elements' crystals and molecules, with no correction. The electrons' responses are plain r²SCAN's. The spectrum is of independent electrons on a finer mesh, with the empty bands raised by HSE06's shift. Tauc's line is fitted where α is 30,000 to 200,000 per cm, and no gap is given where it ends well below the cells' lowest transitions. The index is at 633 nm, from ε∞ in a finite field, with that spectrum's dispersion.", "check_against_measurements": {"summary": "Against measurements on dense films and bulk glasses of oxides and oxynitrides, this method's mean error, and its root-mean-square error in a change, were: density 1% low and 5% (45 cases); Young's modulus 18% low and 21% (29 cases); index 1% high and 3% (34 cases); dielectric constant κ 3% low and 37% (76 cases); Tauc gap 13% low and 23% (31 cases, and 1 with no value). Over amorphous materials of all sorts, they were 1% high and 2% for 50 bond lengths, and 1% high and 13% for 53 coordination numbers. No formation energy or thermal conductivity was compared.", "properties": {"density": {"bar": "met", "least_change_taken_as_resolved": "12%"}, "Young's modulus": {"bar": "missed, with an error in a change of 21% (23% among films), against a bar of 11% and 64% for predicting no change", "least_change_taken_as_resolved": "26%"}, "refractive index": {"bar": "missed, with an error in a change of 4.1% among films, against a bar of 3.5% and 19% for predicting no change", "least_change_taken_as_resolved": "7%"}, "dielectric constant κ": {"bar": "missed, with an error in a change of 37% (45% among films), against a bar of 15% and 90% for predicting no change", "least_change_taken_as_resolved": "57%"}, "Tauc gap": {"bar": "missed, with an error in a change of 23%, against a bar of 9% and 39% for predicting no change", "least_change_taken_as_resolved": "26%"}, "mean bond length": {"bar": "missed, with an error in a change of 2.7% among films, against a bar of 2% and 22% for predicting no change", "least_change_taken_as_resolved": "4%"}, "mean coordination number": {"bar": "missed, with an error in a change of 13% (15% among films), against a bar of 10% and 69% for predicting no change", "least_change_taken_as_resolved": "17%"}}}, "known_limit": "In the comparison with measurements, five of nine films with much La or Zr had a calculated κ of 1.6 to 1.8 times the measured one, though two of LaLuO₃ had a third too little. So a rise in κ that comes from adding either may not be real.", "density_g_per_cm3": {"mean": 7.134, "standard_error": 0.063, "cells": 6}, "youngs_modulus_gpa": {"mean": 98.759, "standard_error": 4.779, "cells": 6}, "refractive_index": {"mean": 2.083, "standard_error": 0.008, "cells": 4}, "static_dielectric_constant": {"mean": 24.868, "standard_error": 0.533, "cells": 4}, "tauc_gap_ev": {"mean": 5.265, "standard_error": 0.039, "cells": 4}, "mean_coordination": {"mean": 6.607, "standard_error": 0.064, "cells": 6}, "mean_bond_length_angstrom": {"mean": 2.358, "standard_error": 0.004, "cells": 6}, "formation_energy_ev_per_atom": {"mean": -3.743, "standard_error": 0.01, "cells": 6}, "neighbours": {"Hf": {"O": {"number": 5.925, "median_distance_angstrom": 2.082}}, "La": {"O": {"number": 7.007, "median_distance_angstrom": 2.486}}, "O": {"Hf": {"number": 1.056, "median_distance_angstrom": 2.082}, "La": {"number": 2.684, "median_distance_angstrom": 2.486}, "Zr": {"number": 0.197, "median_distance_angstrom": 2.095}}, "Zr": {"O": {"number": 5.692, "median_distance_angstrom": 2.095}}}, "spectrum": {"note": "Near and below the gap it includes the defect states that so fast a quench leaves.", "photon_energy_ev": [4.3, 4.8, 5.3, 5.8, 6.3, 6.8, 7.3, 7.8, 8.3], "epsilon_2": [0.0, 0.006, 0.068, 0.477, 1.707, 3.482, 4.911, 4.968, 4.832]}, "notes_on_the_results": {"remarks": ["HSE06's highest filled and lowest empty levels at Γ, which may be a defect's, lie 5.18, 4.98, 5.07, 4.80 eV apart in the cells. It puts the six levels on each side of the gap 1.10 eV further apart, on average, than r²SCAN does.", "Tauc's line is fitted to the cells' mean r²SCAN spectrum of independent electrons, raised by that much, where α is 30,000 to 200,000 cm⁻¹. α first reaches 10,000 cm⁻¹ at 5.40 eV and 100,000 cm⁻¹ at 6.00 eV.", "The cells' own indices are 2.074, 2.068, 2.106, 2.082, and those cells' mean density is 7.118 g/cm³."]}, "run_times": ["melt and quench on the learned potential PET-MAD-S 1.6, 6 runs (99 to 102 atoms): 8,058 to 12,116 s each on 4 vCPUs (AMD EPYC).", "r²SCAN+rVV10 relaxation in VASP, 6 runs (99 to 102 atoms): 563 to 4,730 s each on 16 vCPUs (AMD EPYC, Intel Xeon).", "r²SCAN response to a field in VASP, 4 runs (99 to 102 atoms): 2,339 to 3,613 s each on 16 vCPUs (AMD EPYC, Intel Xeon).", "r²SCAN+rVV10 force constants in VASP, 4 runs (99 to 102 atoms): 1,072 to 2,359 s each on 16 vCPUs (AMD EPYC, Intel Xeon).", "r²SCAN+rVV10 elastic constants in VASP, 6 runs (99 to 102 atoms): 1,625 to 3,120 s each on 16 vCPUs (AMD EPYC, Intel Xeon).", "HSE06 levels in VASP, 4 runs (99 to 102 atoms): 391 to 608 s each on 16 vCPUs (AMD EPYC, Intel Xeon).", "r²SCAN optical spectrum in VASP, 4 runs (99 to 102 atoms): 1,141 to 1,462 s each on 16 vCPUs (AMD EPYC, Intel Xeon)."]}